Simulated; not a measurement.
{"defect": "interstitial H", "place": "1.6 Å into the amorphous SiO₂ from interface 1, β-Ga₂O₃(-201) under amorphous SiO₂", "stack": "amorphous SiO₂ on β-Ga₂O₃(-201)", "series": ["interstitial H in a stack of amorphous SiO₂ on β-Ga₂O₃(-201), by its depth at interface 1, β-Ga₂O₃(-201) under amorphous SiO₂"], "model": "The clean cell has 249 atoms and is 10.6 × 10.6 Å in the plane. It repeats 14 Å of β-Ga₂O₃ and 13 Å of amorphous SiO₂, with no vacuum. The periodic stack has 14 Å of β-Ga₂O₃(-201), at its own lattice, and 13 Å of amorphous SiO₂, with two abrupt interfaces and no hydrogen. The glass was melted and quenched between the crystal's faces, with springs to keep the crystal whole, on the learned potential NEP89, and then annealed on the learned potential PET-MAD, while a restraint kept the layers from polarising along the normal. This one was chosen from 8 that r²SCAN relaxed, by their energies, gaps, built-in fields and odd coordinations. r²SCAN aged it by keeping whichever of 210 local disturbances lowered it, and relaxed its atoms and its period. In r²SCAN its highest filled orbital is a tail state, mostly on one O atom. It is one model of many possible local structures. In HSE06 the clean stack has filled states on O up to 0.4 eV over the crystal's valence edge, which can take a hole from a defect.", "method": "Plane-wave PAW DFT in our DFT code, with waves that fade out about a cutoff of 510 eV and end at 561, the one k-point (¼, ¼, ¼) and 0.01 eV of Gaussian smearing. The meta-GGA r²SCAN and the screened hybrid HSE06 each relaxed all the atoms, at a fixed lattice. The learned potential PET-MAD, which knows no charge, relaxed 70 starts near this site and proposed 22 forms. Rough neutral single points, and then the relaxed states' orbitals, suggested which charges could be stable with the Fermi level between about -0.9 and 5.8 eV on HSE06's scale below. No charge past ±4 was tried, nor past ±2 in a cell that differs from the clean one only by an O atom or an added H. r²SCAN relaxed the likeliest forms, and some that were built by rule, with the charge +1, 0 or −1. In each charge that it held, it also relaxed any new form among the lowest two that another learned potential found from those forms and 32 or more distortions. That search had two rounds, whose starts and forms are counted together, repeats included. The second had more and other distortions, and handed up to twice as many forms to r²SCAN. HSE06 relaxed the lowest of them and further starts, with the charge +1, 0 or −1. Each charge's lowest state was then solved again, in every functional, with a free spin and a search for lower electronic states. A charge counts only if it stays at the defect. Its periodic images are removed by this study's own solution of Komsa and Pasquarello's model, with a Gaussian charge and a fitted dipole between layers of calculated permittivity, lined up at the far atoms. As a check, HSE06 relaxed each state again in a cell of twice the area, without that search. A layer's band edges are calculated apart, in the same functional on a k-mesh, and lined up by the potential at its inner atoms. They are the bulk material's, and lack a thin layer's confinement, though a monolayer's are those of the lone sheet. A crystal's have r²SCAN's shift from spin–orbit coupling, which nothing else has, and a glass's lie in the tails of its bands. No energy has vibrations or temperature.", "known_errors": "Against 10 measured levels of dangling bonds at Si and SiC under SiO₂, HSE06 was 0.58 eV off on average (28% of the gap). That failed our check, as it did no better between like cases than predicting no change. On Si its +1/0 levels were on average 0.31 eV too low (28%), and its 0/−1 levels 0.13 eV too high (12%). On SiC those of a C adatom over a second-layer C, which may not be the measured centre, were 2.01 eV too high (62%). Against 46 measured levels of main-group defects in bulk crystals, placed in the middle of such stacks' channels, HSE06 gave a value for 43, and was 0.13 eV off on average (7% of the gap). That missed our marks, but beat predicting no change between like cases. Against 24 measured levels of transition metals placed likewise, HSE06 was 0.18 eV off on average (13% of the gap). That passed our check. Against 9 measured levels in insulators, which are less surely assigned, HSE06 gave a value for 7, and was 0.54 eV off on average (8% of the insulator's calculated gap), mostly too low. That missed our marks, but beat predicting no change between like cases. Against 36 measured valence offsets at insulators, HSE06 was 0.73 eV off on average (36% of their size), mostly too low. That missed our marks, but beat predicting no change between like cases. HSE06's isotropic hyperfine couplings were a median of 22% from 9 measured ones. That missed our marks, but beat predicting no change between like cases. This stack's HSE06 barrier for holes from β-Ga₂O₃ into amorphous SiO₂, as a mean over its interfaces, is 0.39 eV (39%) under the median of 3 laboratories' measurements, which span 0.8 eV. A 4×4 k-mesh moved r²SCAN's formation energies of seven defects by up to 0.03 eV (about 1%) in a stack on Si that is 12 Å wide, and a Si vacancy's by 0.18 eV (about 5%) in one of 11 Å. The search for forms had one round unless the method says two, and it can miss a lower one, above all in a glass. After one round, a harder search put some charge over 0.1 eV lower in r²SCAN in 18 of 70 random defects, by 0.55 eV on average (19% of those formation energies) and up to 1.3. After two, a third round did so in 8 of 50 others, by 0.47 eV on average (23% of those formation energies) and up to 1.0. A state with fewer than two unpaired electrons had our DFT code's light search for lower electronic states, and its standard one lowered none of 180 such states. In 139 defects, VASP's r²SCAN levels on the same structures differed by 0.02 eV on average (0.8% of the first layer's HSE06 gap).", "notes": ["In HSE06 these atoms have left their sites in the clean stack, by up to 2.2 Å: in charge −1, O144. The energies and levels of such a charge include that rearrangement.", "In HSE06's charge 0 the H is no atom or hydride, but still a proton on an anion, and each electron beyond charge +1 lies on the stack's own atoms beside it.", "The defect may have further levels in its own layer's wider gap, since a charge whose orbital lies in the bands of β-Ga₂O₃ can't be kept on it here.", "In charge +1 it lies 0.3 Å into the β-Ga₂O₃ from interface 1, β-Ga₂O₃(-201) under amorphous SiO₂.", "In charge −1 it lies 1.1 Å into the β-Ga₂O₃ from interface 1, β-Ga₂O₃(-201) under amorphous SiO₂.", "At a level outside the gap of β-Ga₂O₃, one of the two charges would in time give its carrier to those bands. It stays at the defect here, since this thin cell's gap is wider or its own atoms hold it."], "conventions": "Edges, levels and orbitals count from each functional's own valence edge of β-Ga₂O₃, where that layer comes nearest to the defect. A formation energy has the Fermi level there, and exchanges atoms with H₂ molecules. Atoms keep their numbers in the clean stack. The near atoms' places count from the defect's centre, with z across the layers. Each is at its periodic image nearest that, so a bond may cross the cell's edge. An IAO charge is an atom's charge in our DFT code's intrinsic atomic orbitals. A distortion includes any shift of whole layers against each other, which so small a cell can exaggerate.", "band_edges_eV": {"HSE06": {"β-Ga₂O₃": {"valence": 0.0, "conduction": 4.19}, "amorphous SiO₂": {"valence": -0.82, "conduction": 6.66}}, "HISS": {"β-Ga₂O₃": {"valence": 0.0, "conduction": 5.35}, "amorphous SiO₂": {"valence": -0.85, "conduction": 7.69}}, "TASK": {"β-Ga₂O₃": {"valence": 0.0, "conduction": 4.22}, "amorphous SiO₂": {"valence": -0.91, "conduction": 7.59}}, "r²SCAN": {"β-Ga₂O₃": {"valence": 0.0, "conduction": 3.02}, "amorphous SiO₂": {"valence": -0.82, "conduction": 5.54}}, "G₀W₀ from HSE06, in the bulk crystal, on HSE06's scale, with no like correction to the defect's levels": {"known_error": "G₀W₀'s edges aren't shown to be better than the hybrids'. It has no vertex terms or vibrations, its gap of Si is 1.41 eV, or 26% over the 1.12 measured at room temperature, and a start from r²SCAN made seven crystals' gaps 6 to 15% narrower.", "β-Ga₂O₃": {"valence": -1.09, "conduction": 4.38}}}, "lowest held charges as the Fermi level rises through the gap of β-Ga₂O₃": {"HSE06": ["+1", "−1"], "HISS": ["+1", "−1"], "TASK": ["+1", "−1"], "r²SCAN": ["+1"]}, "charge_transition_levels": [{"charges": "+1/0", "eV": {"HSE06": 4.75, "HISS": 5.45, "TASK": 4.19, "r²SCAN": 3.81}, "against β-Ga₂O₃": {"over the conduction edge": ["HSE06", "HISS", "r²SCAN"], "in the gap": ["TASK"]}, "in_HSE06": {"both_charges_can_be_the_lowest": false, "mass_weighted_distortion_angstrom_root_u": 9.0, "note": "The two charges differ in their bonds, so the distortion and any relaxation energy include that rebonding, which may have a barrier.", "from the edges of β-Ga₂O₃, eV": {"over_valence": 4.75, "under_conduction": -0.56}, "from the edges of amorphous SiO₂, eV": {"over_valence": 5.57, "under_conduction": 1.91}, "at the fixed atoms of charge 0": {"vertical_level_eV": 2.51, "relaxation_energy_eV": 2.24}, "eV in a cell of twice the area": 4.75}}, {"charges": "+1/−1", "eV": {"HSE06": 4.02, "HISS": 4.68, "TASK": 3.29, "r²SCAN": 3.11}, "against β-Ga₂O₃": {"in the gap": ["HSE06", "HISS", "TASK"], "over the conduction edge": ["r²SCAN"]}, "in_HSE06": {"both_charges_can_be_the_lowest": true, "mass_weighted_distortion_angstrom_root_u": 18.4, "note": "The two charges differ in their bonds, so the distortion and any relaxation energy include that rebonding, which may have a barrier.", "from the edges of β-Ga₂O₃, eV": {"over_valence": 4.02, "under_conduction": 0.17}, "from the edges of amorphous SiO₂, eV": {"over_valence": 4.84, "under_conduction": 2.63}, "eV in a cell of twice the area": 4.06}}, {"charges": "0/−1", "eV": {"HSE06": 3.3, "HISS": 3.92, "TASK": 2.39, "r²SCAN": 2.42}, "against β-Ga₂O₃": {"in the gap": ["HSE06", "HISS", "TASK", "r²SCAN"]}, "in_HSE06": {"both_charges_can_be_the_lowest": false, "mass_weighted_distortion_angstrom_root_u": 18.8, "note": "The two charges differ in their bonds, so the distortion and any relaxation energy include that rebonding, which may have a barrier.", "from the edges of β-Ga₂O₃, eV": {"over_valence": 3.3, "under_conduction": 0.89}, "from the edges of amorphous SiO₂, eV": {"over_valence": 4.12, "under_conduction": 3.36}, "eV in a cell of twice the area": 3.36}}], "U = E(q+1) + E(q−1) − 2E(q), in eV, by q": {"0": {"HSE06": -1.45, "HISS": -1.53, "TASK": -1.81, "r²SCAN": -1.39}}, "charge_states": [{"charge": "+1", "formation_energy_eV": {"HSE06": -4.03, "HISS": -4.75, "r²SCAN": -3.11}, "in_HSE06": {"net_spin_moment_mu_B": 0, "atoms": [{"atom": "H250", "bonds_angstrom": {"O125": 0.962}, "iao_charge": 0.42}], "new_bonds_angstrom": {"O125–H250": 0.96}, "largest_move_of_a_host_atom_angstrom": {"within 5 Å": 0.15, "beyond": 0.06}, "included_correction_for_periodic_images_eV": 0.07, "near_atoms_angstrom": {"O185": [0.08, 0.13, -1.19], "O198": [-0.91, 0.77, 1.43], "Si152": [1.11, -1.15, -1.3], "O203": [-2.47, -0.47, -0.3], "O235": [0.48, -2.47, -0.56], "O246": [2.47, -0.5, -0.68], "Si171": [-2.43, 0.32, 1.06], "Ga58": [-1.91, -0.08, -1.98], "Ga57": [0.19, 1.78, -2.18], "Si169": [-0.54, 2.07, 2.3], "O205": [-0.11, 3.21, 1.17], "O145": [-1.6, 1.67, -2.51], "O138": [-0.93, -1.25, -3.08], "O232": [-0.82, -1.59, 3.1], "O132": [1.36, 0.92, -3.24], "O129": [1.66, -1.78, -2.77], "H250": [-2.27, 4.44, -1.89], "O125": [-2.2, 4.46, -2.84]}}, "change of HSE06's formation energy in a cell of twice the area, eV": 0.02, "higher_forms_without_the_electronic_search": {"r²SCAN": [{"eV_higher": 0.46, "net_spin_moment_mu_B": 0, "new_bonds_angstrom": {"O185–H250": 1.0}, "broken_bonds_angstrom": {"Ga58–O185": 2.51}}, {"eV_higher": 0.69, "net_spin_moment_mu_B": 0, "new_bonds_angstrom": {"O137–H250": 0.98}}, {"eV_higher": 1.19, "net_spin_moment_mu_B": 0, "new_bonds_angstrom": {"O144–H250": 0.98}, "broken_bonds_angstrom": {"Ga47–O144": 2.4}}]}}, {"charge": "0", "formation_energy_eV": {"HSE06": 0.72, "HISS": 0.7, "r²SCAN": 0.69}, "in_HSE06": {"net_spin_moment_mu_B": 1, "atoms": [{"atom": "H250", "bonds_angstrom": {"O185": 0.975}, "iao_charge": 0.4}, {"atom": "Ga57", "bonds_angstrom": {"O145": 1.88, "O144": 1.882, "O132": 1.899}, "bond_angles_degrees": [102.1, 102.7, 103.2], "iao_charge": 0.78, "iao_charge_in_the_clean_stack": 1.19}, {"atom": "O185", "bonds_angstrom": {"H250": 0.975, "Si152": 1.646}, "bond_angles_degrees": [116.8], "iao_charge": -0.78, "iao_charge_in_the_clean_stack": -0.83}], "new_bonds_angstrom": {"O185–H250": 0.97}, "broken_bonds_angstrom": {"Ga57–O185": 2.54}, "largest_move_of_a_host_atom_angstrom": {"within 5 Å": 0.51, "beyond": 0.24}, "hirshfeld_spins": {"Ga57": 0.54}, "hyperfine_couplings_MHz": [{"atom": "Ga57", "isotope": "Ga-69", "isotropic": 4782.8, "principal_values": [4693.1, 4693.9, 4961.3]}, {"atom": "O144", "isotope": "O-17", "isotropic": -109.6, "principal_values": [-127.8, -100.8, -100.1]}, {"atom": "O145", "isotope": "O-17", "isotropic": -73.7, "principal_values": [-91.8, -65.0, -64.4]}, {"atom": "O132", "isotope": "O-17", "isotropic": -62.3, "principal_values": [-76.2, -55.4, -55.3]}], "localised_orbitals": [{"eV": 3.28, "spin": "up", "filling": 1.0, "share_on_the_near_atoms": 0.76, "largest_shares": {"Ga57": 0.5, "O144": 0.08}}], "included_correction_for_periodic_images_eV": 0.0, "near_atoms_angstrom": {"H250": [0.0, 0.0, 0.0], "O185": [0.13, -0.27, -0.93], "O198": [-0.91, 0.72, 1.39], "Si152": [1.27, -1.42, -1.22], "O203": [-2.49, -0.38, -0.38], "Si171": [-2.47, 0.31, 1.03], "O246": [2.59, -0.67, -0.63], "Ga57": [0.21, 2.05, -1.96], "Ga58": [-2.0, 0.0, -2.09], "O235": [0.73, -2.77, -0.51], "Si169": [-0.53, 2.0, 2.33], "O138": [-0.94, -1.18, -3.06], "O205": [-0.1, 3.17, 1.29], "O145": [-1.53, 1.69, -2.58], "O132": [1.3, 0.97, -3.08], "O232": [-0.79, -1.57, 3.11], "O129": [1.67, -1.8, -2.77], "O144": [0.51, 3.78, -2.63]}}, "change of HSE06's formation energy in a cell of twice the area, eV": 0.02, "higher_forms_without_the_electronic_search": {"r²SCAN": [{"eV_higher": 0.6, "net_spin_moment_mu_B": 1, "new_bonds_angstrom": {"O144–H250": 0.98}}, {"eV_higher": 2.14, "net_spin_moment_mu_B": 1, "new_bonds_angstrom": {"Ga47–H250": 1.92, "Ga56–O245": 1.81, "Ga56–H250": 1.63, "O144–Si181": 1.61}, "broken_bonds_angstrom": {"Ga47–O144": 4.32, "Ga56–O102": 3.22, "Ga56–O144": 2.66, "Si181–O245": 2.86}}]}}, {"charge": "−1", "formation_energy_eV": {"HSE06": 4.02, "HISS": 4.62, "r²SCAN": 3.11}, "in_HSE06": {"net_spin_moment_mu_B": 0, "atoms": [{"atom": "H250", "bonds_angstrom": {"Ga56": 1.601}, "iao_charge": -0.17}, {"atom": "Ga47", "bonds_angstrom": {"O125": 1.887, "O103": 1.913, "O102": 1.942, "O116": 1.959, "O124": 2.183}, "iao_charge": 1.09, "iao_charge_in_the_clean_stack": 1.12}, {"atom": "O144", "bonds_angstrom": {"Si181": 1.603, "Ga57": 1.795}, "bond_angles_degrees": [147.3], "iao_charge": -0.86, "iao_charge_in_the_clean_stack": -0.75}, {"atom": "Ga56", "bonds_angstrom": {"H250": 1.601, "O245": 1.815, "O135": 1.84, "O142": 1.894}, "bond_angles_degrees": [98.0, 103.3, 104.2, 108.3, 108.6, 132.8], "iao_charge": 0.98, "iao_charge_in_the_clean_stack": 1.15}, {"atom": "O102", "bonds_angstrom": {"Ga41": 1.867, "Ga46": 1.938, "Ga47": 1.942}, "bond_angles_degrees": [105.8, 121.2, 127.3], "iao_charge": -0.76, "iao_charge_in_the_clean_stack": -0.74}, {"atom": "Ga59", "bonds_angstrom": {"O149": 1.776, "O141": 1.812, "O137": 1.824, "O224": 2.142}, "bond_angles_degrees": [81.4, 90.1, 106.1, 108.6, 129.3, 145.4], "iao_charge": 1.17, "iao_charge_in_the_clean_stack": 1.16}, {"atom": "O220", "bonds_angstrom": {"Si182": 1.602, "Si174": 1.605}, "bond_angles_degrees": [147.6], "iao_charge": -0.92, "iao_charge_in_the_clean_stack": -0.84}, {"atom": "Si181", "bonds_angstrom": {"O144": 1.603, "O192": 1.634, "O227": 1.637, "O205": 1.64}, "bond_angles_degrees": [101.2, 103.0, 106.1, 107.4, 119.7, 120.4], "iao_charge": 1.82, "iao_charge_in_the_clean_stack": 1.83}], "new_bonds_angstrom": {"Ga56–O245": 1.81, "Ga56–H250": 1.6, "O144–Si181": 1.6}, "broken_bonds_angstrom": {"Ga47–O144": 4.37, "Ga56–O102": 3.18, "Ga56–O144": 2.74, "Ga59–O220": 3.04, "Si181–O245": 2.92}, "largest_move_of_a_host_atom_angstrom": {"within 5 Å": 2.27, "beyond": 0.71}, "included_correction_for_periodic_images_eV": 0.03, "near_atoms_angstrom": {"O185": [0.13, -0.23, -1.04], "O198": [-1.0, 0.74, 1.46], "Si152": [1.24, -1.37, -1.25], "Ga57": [0.28, 1.53, -1.65], "O203": [-2.59, -0.4, -0.32], "Si171": [-2.52, 0.28, 1.1], "O246": [2.61, -0.65, -0.7], "O144": [0.83, 2.65, -0.36], "Ga58": [-1.98, -0.07, -1.98], "O235": [0.72, -2.77, -0.58], "O145": [-1.45, 1.67, -2.35], "Si169": [-0.79, 1.97, 2.5], "O138": [-0.99, -1.16, -3.11], "O132": [1.32, 1.01, -3.09], "O129": [1.67, -1.81, -2.81], "O232": [-0.81, -1.56, 3.32], "O205": [-0.72, 3.33, 1.61], "Si181": [0.47, 3.88, 0.61], "O149": [-3.66, -0.35, -2.8], "Si174": [-2.97, -3.62, 0.88], "H250": [0.86, 3.89, -2.61], "O124": [-0.4, -4.0, -2.61], "O220": [-4.14, -2.58, 0.52], "O192": [1.57, 4.41, 1.69], "O245": [3.17, 3.87, -0.5], "Ga56": [2.36, 4.11, -2.11], "O227": [0.21, 5.19, -0.34], "O224": [5.1, -1.09, -0.83], "Ga59": [-4.36, -1.94, -2.44], "O137": [-3.15, -3.23, -2.92], "Si182": [4.88, -2.35, 0.25], "Ga46": [1.49, -3.64, -3.84], "O135": [3.48, 3.04, -3.11], "O125": [-2.07, 4.51, -2.95], "O142": [2.41, -4.66, -2.52], "O103": [-0.92, 3.25, -4.84], "O141": [4.59, -2.6, -2.87], "Ga47": [-0.48, 4.86, -3.9], "O116": [-1.82, -4.41, -4.95], "O102": [0.86, -5.21, -4.78], "Ga41": [2.36, 4.25, -5.7]}}, "change of HSE06's formation energy in a cell of twice the area, eV": 0.09, "higher_forms_without_the_electronic_search": {"HSE06": [{"eV_higher": 0.12, "net_spin_moment_mu_B": 0, "new_bonds_angstrom": {"Ga47–Ga56": 2.58, "Ga54–O116": 2.01, "Ga56–O245": 1.86, "O125–H250": 0.96, "O144–Si181": 1.6}, "broken_bonds_angstrom": {"Ga47–O116": 2.64, "Ga47–O144": 3.68, "Ga56–O102": 3.12, "Ga56–O144": 2.7, "Ga59–O220": 3.15, "Si181–O245": 2.91}}], "r²SCAN": [{"eV_higher": 0.17, "net_spin_moment_mu_B": 0, "new_bonds_angstrom": {"Ga47–Ga56": 2.58, "Ga54–O116": 2.02, "Ga56–O245": 1.86, "O125–H250": 0.97, "O144–Si181": 1.61}, "broken_bonds_angstrom": {"Ga47–O116": 2.6, "Ga47–O144": 3.7, "Ga56–O102": 3.13, "Ga56–O144": 2.68, "Ga59–O220": 3.09, "Si181–O245": 2.91}}, {"eV_higher": 0.4, "net_spin_moment_mu_B": 0, "new_bonds_angstrom": {"Ga59–H250": 1.51}, "broken_bonds_angstrom": {"Ga59–O220": 3.34}}, {"eV_higher": 1.03, "net_spin_moment_mu_B": 0, "new_bonds_angstrom": {"Si174–H250": 1.48}}, {"eV_higher": 1.27, "net_spin_moment_mu_B": 0, "new_bonds_angstrom": {"Ga57–Si181": 2.67, "O185–H250": 0.98}, "broken_bonds_angstrom": {"Ga57–O185": 2.71, "Ga58–O185": 2.52, "Ga59–O220": 2.67}}, {"eV_higher": 1.31, "net_spin_moment_mu_B": 0, "new_bonds_angstrom": {"Ga59–O104": 2.12, "Si165–H250": 1.44}, "broken_bonds_angstrom": {"Ga59–O220": 3.77, "O124–Si165": 2.88}}, {"eV_higher": 1.45, "net_spin_moment_mu_B": 0, "new_bonds_angstrom": {"Ga54–H250": 1.5, "Ga59–O104": 2.1}, "broken_bonds_angstrom": {"Ga54–O93": 3.36, "Ga54–O112": 3.24, "Ga59–O220": 3.83}}]}}], "agreement_of_the_functionals": {"formation_energies_of_one_sign": "3 of 3"}, "run_times": ["r²SCAN relaxation in our DFT code (249 atoms): 51 s on 16 vCPUs (AMD EPYC).", "search of the defect's forms with the learned potential PET-MAD, 2 runs (250 atoms): 314 to 330 s each on 16 vCPUs (Intel Xeon).", "r²SCAN single point with a search for lower states in our DFT code (249 atoms): 101 s on 16 vCPUs (AMD EPYC).", "r²SCAN rough single points on the proposed forms in our DFT code, 3 runs (250 atoms): 106 to 148 s each on 16 vCPUs (AMD EPYC 9755).", "r²SCAN relaxation in our DFT code, 27 runs (249 to 250 atoms): 11 to 34 s each on one H100.", "relaxations with a learned potential, and not DFT, 6 runs (250 atoms): 8 to 27 s each on one shared H100.", "r²SCAN single point with a search for lower states in our DFT code, 4 runs (250 atoms): 12 to 14 s each on one H100.", "HSE06 relaxation in our DFT code (249 atoms): 293 s on 16 vCPUs (AMD EPYC).", "HSE06 single point with a search for lower states in our DFT code (249 atoms): 37 s on one H200.", "HSE06 relaxation in our DFT code, 7 runs (250 to 499 atoms): 15 to 87 s each on one H100.", "HSE06 single point with a search for lower states in our DFT code, 4 runs (250 atoms): 36 to 39 s each on one H100.", "HISS single point with a search for lower states in our DFT code, 4 runs (249 to 250 atoms): 50 to 61 s each on one H100.", "TASK single point with a search for lower states in our DFT code, 3 runs (250 atoms): 12 to 14 s each on one H100.", "TASK single point with a search for lower states in our DFT code (249 atoms): 143 s on 16 vCPUs (AMD EPYC).", "HSE06 relaxation in our DFT code (498 atoms): 26 s on one H200."]}